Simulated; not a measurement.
{"film": "amorphous In–Zn oxide (In:Zn = 1:3)", "defect": "an oxygen vacancy", "method": "Plane-wave PAW DFT in VASP 6.6.1, with the potentials In_d, Ga_d_GW, Zn, O and H, at 450 eV, in a periodic amorphous cell of about 72 metal atoms, made self-consistent at the one k-point (¼, ¼, ¼). Each run begins with a rough one in PBEsol, which in a charged cell gives a BRMIX warning, as it starts from neutral atoms. Every run is a single point at a structure that r²SCAN relaxed in our DFT code, in a cell that a learned potential had quenched. A defect's structure is a minimum from a search about one site. It needn't be the lowest there, nor its charge the stable one. The cell has one defect for about 100 O, and a uniform background cancels any charge. Its O are matched to the perfect film's by the least movement, which also names any vacant site, and a distance from the defect is from the nearest of that site and its H. r²SCAN and LAK are meta-GGAs, and HSE06 is a screened hybrid. A quadrupole coupling, as NMR sees it, is C_Q = eQV_zz/h, where V_zz is the largest principal value in size of the electric field gradient at the nucleus, with the atoms at rest and no spin. η is that tensor's asymmetry, from 0 to 1, and near 1 the sign of C_Q means little. Q is 2.85783 for ²H, −25.58 for ¹⁷O, 772 for ¹¹⁵In, 107 for ⁷¹Ga and 122 for ⁶⁷Zn, in mb (Pyykkö, Mol. Phys. 116, 1328, 2018), the last good to 8%. The cores are frozen, so their polarisation is left out. The atoms described are any H, any hydroxyl's O, the nearest metal to any H on metal and, where electrons are trapped, the nearby metal or pair of metals whose spheres gain most s electrons in r²SCAN. Beside an H, those must also match the metals that hold the electrons in our DFT code. If that leaves no O or no metal, the most changed one is added, which is that within 4 Å whose 1s level the defect moves most, up or down. In, Ga and Zn count as bonded to O within 2.65, 2.35 and 2.5 Å, and to H within 2.45, 2.2 and 2.25, and H to O within 1.3.", "film's_making": "The film is modelled by 7 cubic, periodic and stoichiometric cells of 153 atoms, with no surface and no hydrogen of their own. A learned potential cooled each from a melt, at 30 K/ps from 1,900 to 700 K, at no pressure. Most compositions were cooled more slowly, but those like this one then tend to crystallise. 3 more of this film's cells were dropped for beginning to crystallise. r²SCAN relaxed the cells to zero pressure, though a cube keeps a shear stress of about 1 GPa, and aged them: it put a vacancy (neutral, and +2) or a proton at each O, or a hydride beside each metal atom, relaxed, undid that and relaxed again, and kept any form that was over 0.04 eV lower with no O–O or metal–metal bond. A wider search can still find lower ones. A sputtered or ALD film isn't made so, and its structure may differ.", "known_errors": "Against PySCF's r²SCAN with all electrons in 11 small molecules, the gradients at In, Ga and Zn were on average 10 to 12% too small with the usual potentials, and 2 to 4% with semicore ones, which free the next s and p shells. With either they were about 4% too small at O, and 3% too large at H. In four cells of amorphous InGaZnO₄, semicore potentials raised In's by 10%, Ga's by 9% and Zn's by 4%. No value here is corrected for that. In five defects' cells with the usual potentials, a cutoff of 600 eV or four k-points moved an element's in r²SCAN by under 1% on average. No larger cell was tried, and no second code has repeated a film.", "lab_check": "Against seven measured couplings of Zn, Ga and O in crystalline oxides and hydroxides, r²SCAN's median miss was 20%, which misses our bar of 15%, LAK's 20% and HSE06's 18%. r²SCAN's were 20 to 26% too small at three Ga, 43% at the one Zn, and up to 17% too large at three O. With semicore potentials, which we tried afterwards, its median miss was 18%. We found none at In or H, or in a film.", "series": "Quadrupole couplings: oxygen vacancies in amorphous In–Zn oxide (In:Zn = 1:3)", "cell": {"name": "cell 2, site 113", "atoms_with_no_defect": "In18 Zn54 O81", "side_Å": 12.27, "film's_density_g/cm³": 6.03}, "charge": "+2", "metals_about_the_vacant_site_in_the_perfect_film": "InZn4", "atoms_within_4_Å_of_the_defect_or_described_below,_by_their_numbers_in_this_cell,_xyz_in_Å": "the vacant site: 0.00 0.00 0.00; Zn 63: -0.37 -1.52 -1.23; Zn 29: -1.65 0.58 1.05; O 96: -1.84 -1.19 0.26; O 108: 1.60 -1.00 -1.20; In 2: 2.02 1.04 -0.37; O 118: 2.22 -0.30 1.33; O 112: -0.25 0.69 2.51; O 131: 0.56 2.20 -1.35; O 79: -2.14 1.68 -0.69; Zn 47: 0.83 -0.91 2.56; Zn 69: -1.07 1.39 -2.33; O 87: -0.79 -0.45 -2.84; Zn 55: 2.78 -1.81 0.24; O 123: -0.18 -2.60 2.44; O 83: -0.77 -3.40 -1.00; O 122: 2.39 2.47 1.19; In 9: -1.16 3.55 -0.35; In 0: -1.54 -3.36 0.98; In 12: 0.97 2.53 2.82; O 104: -2.87 1.59 2.25", "about_this_form": ["A wider search in r²SCAN has since found a lower form at this site and charge."], "nuclei": [{"nucleus": "¹⁷O of atom 96", "is": "the most changed O within 4 Å", "neighbours_(and_how_many_O_each_metal_has)": "Zn at 1.95 Å (4 O), Zn at 2.13 Å (4 O), In at 2.18 Å (5 O), In at 2.30 Å (6 O)", "from_the_defect_Å": 2.21, "in_the_perfect_film": "Zn at 1.94 Å (5 O), In at 2.08 Å (5 O), In at 2.16 Å (6 O)", "moved_from_there_Å": 0.79, "in_the_perfect_film_in_r²SCAN": {"C_Q_MHz": 4.49, "η": 0.55}, "C_Q_MHz": {"r²SCAN": 2.54, "LAK": 2.39, "HSE06": 2.68}, "η": {"r²SCAN": 0.59, "LAK": 0.62, "HSE06": 0.58}}, {"nucleus": "⁶⁷Zn of atom 29", "is": "the most changed metal within 4 Å", "neighbours": "O at 1.95, 1.99, 2.03 and 2.11 Å; nearest metal Zn at 2.89 Å", "from_the_defect_Å": 2.04, "in_the_perfect_film": "O at 1.94, 2.02, 2.05, 2.14 and 2.15 Å; nearest metal Zn at 2.70 Å", "moved_from_there_Å": 0.04, "in_the_perfect_film_in_r²SCAN": {"C_Q_MHz": -14.3, "η": 0.71}, "C_Q_MHz": {"r²SCAN": 25.7, "LAK": 26.3, "HSE06": 25.9}, "η": {"r²SCAN": 0.67, "LAK": 0.67, "HSE06": 0.7}}], "other_atoms_within_4_Å": {"columns": "the atom (and its neighbours), its distance from the defect in Å, C_Q in MHz in the perfect film in r²SCAN, the same here in r²SCAN, LAK and HSE06, and η here in r²SCAN", "rows": ["Zn 63 (4 O) 1.99 -24.9 -20.1 -20.4 -20.9 0.84", "O 108 (In2Zn2) 2.24 2.01 1.41 1.37 1.50 0.29", "In 2 (5 O, was 6 O) 2.30 135 150 147 158 0.62", "O 118 (InZn3, was InZn4) 2.61 2.25 -2.13 -2.04 -2.26 0.68", "O 112 (In2Zn2) 2.62 2.31 -2.19 -2.23 2.19 0.98", "O 131 (In2Zn2) 2.64 1.64 2.87 2.70 -3.12 0.99", "O 79 (In2Zn2) 2.80 -2.09 2.35 2.27 2.44 0.42", "Zn 47 (4 O) 2.84 18.4 23.6 24.1 24.0 0.53", "Zn 69 (5 O, was 4 O) 2.91 27.6 -16.9 17.3 -17.4 1.00", "O 87 (Zn4) 2.98 -1.87 -2.57 -2.50 -2.61 0.78", "Zn 55 (4 O) 3.32 -12.7 -14.8 -15.0 -15.5 0.87", "O 123 (In2Zn2) 3.57 -1.58 -1.47 -1.31 -1.63 0.15", "O 83 (InZn3) 3.63 3.39 2.93 2.77 3.07 0.35", "O 122 (In3Zn) 3.63 -1.40 1.58 -1.44 1.76 0.99", "In 9 (5 O) 3.75 -214 -175 -175 -187 0.71", "In 0 (6 O) 3.82 121 203 200 215 0.93", "In 12 (6 O) 3.91 -114 -90 -88 -96 0.70", "O 104 (Zn4) 3.98 -3.55 -3.76 -3.66 -3.86 0.22"]}, "run_times": ["r²SCAN ground state, with core levels and field gradients, in VASP, 2 runs (152 to 153 atoms): 330 to 456 s each on 16 vCPUs (Intel Xeon).", "LAK ground state, with core levels and field gradients, in VASP (152 atoms): 891 s on 16 vCPUs (AMD EPYC).", "HSE06 ground state, with core levels and field gradients, in VASP (152 atoms): 2,450 s on 16 vCPUs (Intel Xeon)."]}